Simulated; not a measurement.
{"property": "core-level binding energies and their shifts (XPS)", "surface": "bare CoSi₂(111), ending in a Si–Co–Si trilayer", "species": "CF (carbon monofluoride), adsorbed whole. Its C is bonded to 3 Si of the surface, in a hollow with no atom of the next layer beneath it. Within the slab 3 Co–Si bonds opened and 4 Co–Si bonds formed.", "structure_from": "r²SCAN+rVV10 in our DFT code relaxed it, after a search with a learned potential. It's the lowest structure found in which the adsorbate stays whole, but the search also met a lower product of a reaction. In that functional it lies at -4.36 eV from the clean slab and the free adsorbate.", "series": ["Core levels after adsorption of CFx on bare CoSi₂(111), ending in a Si–Co–Si trilayer, changing the number of F", "Core levels after adsorption of CF on bare silicides and aluminides, changing the compound"], "slab": "The slab was cut from the bulk crystal, with 3 Si–Co–Si trilayers. The lowest is held at the bulk's places. Here its cell has 54 Si, 27 Co, C and F in all, on 1.10 nm², which makes 0.91 of the added species per nm².", "definition": "A binding energy is the energy that takes one electron out of that atom's core shell, with the other electrons relaxed and the nuclei held, as in the main line of an X-ray photoelectron spectrum (XPS). It counts from the Fermi level. For a shift from a gas, the clean face's work function is added. A shift is this line less the other, so that a positive one is a higher binding energy. Its initial-state part is the change in the depth of the shell's Kohn–Sham level without a hole, and its final-state part is the rest, which is negative where the hole is better screened. Satellites, multiplets and vibrations are left out.", "method": "Plane-wave PAW DFT in VASP 6.6.1, in r²SCAN, RPBE and PBEsol, all on that one structure, with a cutoff of 450 eV, real-space projectors, Gaussian smearing of 0.15 eV, a shifted 3×3 mesh, and the Coulomb kernel cut off across the vacuum. The PAW files are Si_GW, Co, C and F. Each energy is the difference of two self-consistent total energies, with and without the hole (ΔSCF). The hole is spherical and has no spin, and the rest of the core is frozen. The runs have no spin. The electron goes to the Fermi level. Our own classical correction, for a charge and its mirror image with the calculated dipole, takes out the repulsion of the hole's periodic images. Charges are Bader's, from critic2, and count the hole's own. They're only a rough guide to a shift, since a hole makes its atom's basin swell, and the border between two atoms of one element moves easily. So a species' gain of Bader electrons overstates what the hole draws from the slab, most of all where its atom is bonded to the surface. A bond here is a distance within about 0.4 Å of the sum of two covalent radii.", "scale": "The calculation gives only differences, so each functional is made to match one measured line of each element, which no shift depends on: C 1s at 290.84 eV in CH4 gas (as given by Wang and Chong, 2025); F 1s at 694.31 eV in HF gas (as given by Beach, 1985); Si 2p3/2 at 107.1 eV in SiH4 gas (our estimate from the 107.3 eV that Ozaki et al., 2016 give for Si 2p, which we take for the doublet's centre); Co 2p3/2 at 778.06 eV from the Fermi level in CoTe₂ (as given by Shelke et al., 2025).", "known_errors": "Our lab check was on faces of metals, clean and with atoms or small molecules. r²SCAN missed 19 measured shifts of the substrate's own top atoms by 0.07 eV on average, or 20% of their mean size (RPBE by 0.06 eV and PBEsol by 0.06 eV), and by 0.1 at most, and had the right sign in 15 of the 15 of 0.2 eV or more. It missed 34 binding energies by 0.20 eV on average, or 0.05% (RPBE by 0.26 eV and PBEsol by 0.27 eV), and by 0.7 at most. In a change of those from one species or surface to another it missed by 0.29 eV, or 23% of the changes' mean size. That met our own marks. It had no case like this one, with such a species on this sort of substrate, so these values' errors may be larger. The scale of Co is set in a metallic crystal, and carries over to other materials less well. On such scales r²SCAN's binding energies of gases were off from measurements by -0.1 to +0.1 eV for Sn, -1.2 to -0.3 eV for Ti, -1.1 to -0.3 eV for Cr, +0.3 to +0.4 eV for Fe and +0.2 to +0.9 eV for Co (at most 0.3%), and no other element was tested. A distance between such a line and another element's has that error too, and shifts between like compounds should be surer. On the molecules by which we chose the PAW files, r²SCAN's shifts differed on average from those of all-electron PySCF, whose whole core relaxes, by 0.05 eV for C (1%; 10 molecules; 0.03 eV in the final-state part alone), 0.03 eV for F (3%; 8 molecules; 0.01 eV in the final-state part alone), 0.18 eV for Si (7%; 6 molecules; 0.11 eV in the final-state part alone) and 0.04 eV for Co (5%; 2 molecules; 0.17 eV in the final-state part alone). In tests on Al, Cu or Ru, a line moved by 0.02 eV on average and 0.07 at most with the holes twice as far apart, at the same coverage (6 holes, in PBEsol); by 0.01 eV on average and 0.02 at most with a finer k-mesh (6 holes, in PBEsol); by 0.04 eV on average and 0.14 at most with a cutoff of 600 eV and exact projectors (6 holes, in r²SCAN). At the top of a tall species the holes' distance moved one by 0.11 eV. No thicker slab of a metal was tested. No shift of a surface species from a free molecule was checked against measurements, and such a one also has the error of the face's vacuum level. The lines are for this coverage, and include the field of the species in the other cells. In three PBEsol tests outside metals, a quarter of the coverage moved a line by 0.14 to 0.37 eV, or 14 to 27% of the species' change to the vacuum level. A line also depends on its structure: bonds 0.02 Å shorter moved one molecule's Hf 4f by 0.22 eV.", "substrate": {"about": "Its own lines are of a hole in a supercell of 81 atoms of the bulk crystal, at the slab's calculated lattice. The scales' crystals have lattices of their own, so even a pure metal's line can differ a little from the one that sets its scale.", "binding_energy_eV": {"Co 2p3/2": {"r²SCAN": 778.54, "RPBE": 778.61, "PBEsol": 778.59}, "Si 2p3/2": {"r²SCAN": 99.39, "RPBE": 99.5, "PBEsol": 99.58}}, "clean_face's_work_function_eV": {"r²SCAN": 5.29, "RPBE": 5.06, "PBEsol": 5.2}, "work_function_with_the_species_in_r²SCAN_eV": 5.42}, "lines": [{"line": "C 1s", "atom": "C1", "which_is": "C in CF, bonded to F, and to 3 Si of the surface", "atoms_like_it_with_itself": 1, "bond_lengths_ang": {"F": [1.39], "surface Si": [1.99, 1.99, 2.01]}, "height_over_the_clean_face's_outermost_heavy_atom_ang": 0.8, "binding_energy_eV": {"r²SCAN": 284.58, "RPBE": 284.64, "PBEsol": 284.86}, "shifts": [{"from": "free CH4's C bonded to 4 H", "eV": {"r²SCAN": -0.97, "RPBE": -1.15, "PBEsol": -0.78}, "initial-state_part_in_r²SCAN_eV": 3.89, "final-state_part_in_r²SCAN_eV": -4.86}], "in_r²SCAN": {"bader_charge_without_and_with_the_hole_e": [-1.1, -1.2], "species'_gain_of_bader_electrons_with_the_hole": 0.82, "correction_for_the_hole's_images_already_included_eV": 0.0}}, {"line": "F 1s", "atom": "F2", "which_is": "F in CF, bonded to C", "atoms_like_it_with_itself": 1, "bond_lengths_ang": {"C": [1.39]}, "height_over_the_clean_face's_outermost_heavy_atom_ang": 2.2, "binding_energy_eV": {"r²SCAN": 684.8, "RPBE": 684.88, "PBEsol": 684.97}, "shifts": [{"from": "free HF's F bonded to H", "eV": {"r²SCAN": -4.22, "RPBE": -4.38, "PBEsol": -4.14}, "initial-state_part_in_r²SCAN_eV": 0.7, "final-state_part_in_r²SCAN_eV": -4.92}], "in_r²SCAN": {"bader_charge_without_and_with_the_hole_e": [-0.65, 0.01], "species'_gain_of_bader_electrons_with_the_hole": 0.66, "correction_for_the_hole's_images_already_included_eV": -0.03}}, {"line": "Si 2p3/2", "atom": "Si3", "which_is": "surface Si bonded to 3 Co, and to C of the species", "atoms_like_it_with_itself": 1, "bond_lengths_ang": {"Co": [2.34, 2.34, 2.38], "species C": [2.01]}, "height_over_the_clean_face's_outermost_heavy_atom_ang": 0.2, "binding_energy_eV": {"r²SCAN": 99.09, "RPBE": 99.19, "PBEsol": 99.33}, "shifts": [{"from": "the substrate's own line", "eV": {"r²SCAN": -0.3, "RPBE": -0.3, "PBEsol": -0.25}, "initial-state_part_in_r²SCAN_eV": -0.07, "final-state_part_in_r²SCAN_eV": -0.23}], "in_r²SCAN": {"bader_charge_without_and_with_the_hole_e": [0.82, -0.02], "correction_for_the_hole's_images_already_included_eV": 0.0}}, {"line": "Si 2p3/2", "atom": "Si4", "which_is": "surface Si bonded to 2 Co and 2 Si, and to C of the species", "atoms_like_it_with_itself": 2, "bond_lengths_ang": {"Co": [2.34, 2.35], "Si": [2.5, 2.51], "species C": [1.99]}, "height_over_the_clean_face's_outermost_heavy_atom_ang": 0.0, "binding_energy_eV": {"r²SCAN": 98.97, "RPBE": 99.1, "PBEsol": 99.23}, "shifts": [{"from": "the substrate's own line", "eV": {"r²SCAN": -0.42, "RPBE": -0.4, "PBEsol": -0.35}, "initial-state_part_in_r²SCAN_eV": -0.19, "final-state_part_in_r²SCAN_eV": -0.23}], "in_r²SCAN": {"bader_charge_without_and_with_the_hole_e": [0.73, -0.22], "correction_for_the_hole's_images_already_included_eV": 0.0}}], "agreement_of_the_functionals": {"shifts_whose_sign_they_agree_on": 4, "shifts_whose_sign_they_disagree_on": 0, "their_mean_span": "0.18 eV, or 12% of the shifts' mean size"}, "clean_face's_top_atoms'_binding_energies_in_r²SCAN_eV": ["Si bonded to 3 Co and 3 Si, 0.0 Å deep: 98.54", "Si bonded to 4 Co and 3 Si, 1.4 Å deep: 99.23", "Si bonded to 4 Co, 2.9 Å deep: 99.33"], "structure": {"about": "In Å, with z along the outward normal. The atoms with lines are numbered, and the rest of the species and the slab's nearest atoms follow.", "cell_ang": [[11.259, 0.0, 0.0], [-5.629, 9.75, 0.0], [0.0, 0.0, 20.0]], "atoms": ["C1 0.00 0.00 0.00", "F2 0.01 -0.01 1.39", "Si3 1.64 -0.95 -0.67", "Si4 -1.59 -0.87 -0.80", "Si -0.04 1.82 -0.80", "Co 1.83 -3.12 -1.52", "Co 3.61 -0.03 -1.52", "Co -3.69 -0.03 -1.42", "Co -1.92 -3.12 -1.42", "Co 1.81 -1.04 -3.04", "Si -1.90 1.10 -2.31", "Si -0.09 -2.21 -2.29", "Si 1.87 1.18 -2.29", "Si 3.82 -2.21 -2.21", "Si -3.83 -2.18 -2.28", "Si -0.09 0.05 -3.92"]}, "run_times": ["the ground state of a slab in VASP, in PBEsol and then RPBE and then r²SCAN (83 atoms): 996 s on 16 vCPUs (Intel Xeon).", "a core hole of a slab in VASP, in PBEsol and then RPBE and then r²SCAN, 4 runs (83 atoms): 969 to 3,663 s each on 16 vCPUs (AMD EPYC, Intel Xeon)."]}